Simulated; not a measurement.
{"series": "Fluorite oxides, in a cell of 32 formula units, as a (011) film at -1% strain", "what_changes": "the host", "about": "These values are gathered from the members' own records, and the series may have further members that aren't given here. A pair of members is compared in the methods that have both. The methods disagree on it if two put it in opposite orders, each by more than any stated margin, and it's otherwise too close to tell if one is within that margin. Signs are counted likewise. A percentage is null where the mean size is within the margin. Agreement between methods doesn't show that they're right.", "quantities": [{"quantity": "the monoclinic (P2₁/c) phase's energy over that of the polar phase in the film's named orientation, in meV per formula unit", "methods_and_checks": ["DFT, from structures that the learned potential PET-MAD proposed. Each semilocal functional has its own relaxations, and any other method is a single point on those of r²SCAN+rVV10. A film is a bulk cell, strained from its own composition's stress-free polar phase. This phase takes its lowest orientation on that plane in r²SCAN+rVV10, while the polar one that it's set against isn't turned. The other methods mostly keep that orientation, which needn't be their lowest. The nearest checks against measurements follow, for r²SCAN+rVV10. The tetragonal phase's energy over the monoclinic's at 0 K, against the heats of that change in hot HfO2 and ZrO2: 28% too high on 2 values (mark 30%); the change is 98% off. This missed our marks. Whether the dopants with which one lab found a high remanent polarisation (Y, La, Sr, Ba, Nd, Sm and Er) favour polar over monoclinic HfO2, at 6.25%, more than those with a low one (Al, Ga, In, Mg, Co and Ni): 42 of 42 pairs go the right way. This met our marks. The order within either group wasn't tested. Which way HfO2's phases move with more Y, Sr, Ba, Mg or Ce, against experiment: 5 of 6 go the right way. This met our marks. The wrong one is Mg's."], "members": [{"member": "Hf0.5Zr0.5O2", "r²SCAN+rVV10": 16.7, "r²SCAN": -0.8, "PBEsol": 3.3, "LDA": 21.2, "HSE06": -18.9}, {"member": "HfO2", "r²SCAN+rVV10": 14.0, "r²SCAN": -4.7, "PBEsol": 0.4, "LDA": 17.6, "HSE06": -30.3}, {"member": "ZrO2", "r²SCAN+rVV10": 18.0, "r²SCAN": 1.5, "PBEsol": 5.0, "LDA": 23.2, "HSE06": -9.4}], "agreement": {"margin": 2.0, "all methods": {"on_each_member's_sign": {"agree": 0, "disagree": 3}, "on_each_pair's_order": {"agree": 2, "disagree": 0, "too_close_to_tell": 1}}, "r²SCAN against r²SCAN+rVV10": {"on_each_member's_sign": {"agree": 0, "disagree": 1, "too_close_to_tell": 2}, "on_each_pair's_order": {"agree": 2, "disagree": 0, "too_close_to_tell": 1}, "mean_difference": -17.6, "mean_absolute_difference_as_percent_of_the_mean_size": 108.2, "mean_absolute_difference_in_changes_between_members_as_percent_of_their_mean_size": 55.0}, "PBEsol against r²SCAN+rVV10": {"on_each_member's_sign": {"agree": 2, "disagree": 0, "too_close_to_tell": 1}, "on_each_pair's_order": {"agree": 2, "disagree": 0, "too_close_to_tell": 1}, "mean_difference": -13.3, "mean_absolute_difference_as_percent_of_the_mean_size": 82.1, "mean_absolute_difference_in_changes_between_members_as_percent_of_their_mean_size": 15.0}, "LDA against r²SCAN+rVV10": {"on_each_member's_sign": {"agree": 3, "disagree": 0}, "on_each_pair's_order": {"agree": 2, "disagree": 0, "too_close_to_tell": 1}, "mean_difference": 4.43, "mean_absolute_difference_as_percent_of_the_mean_size": 27.3, "mean_absolute_difference_in_changes_between_members_as_percent_of_their_mean_size": 40.0}, "HSE06 against r²SCAN+rVV10": {"on_each_member's_sign": {"agree": 0, "disagree": 3}, "on_each_pair's_order": {"agree": 2, "disagree": 0, "too_close_to_tell": 1}, "mean_difference": -35.8, "mean_absolute_difference_as_percent_of_the_mean_size": 220.3, "mean_absolute_difference_in_changes_between_members_as_percent_of_their_mean_size": 422.5}}}, {"quantity": "the tetragonal (P4₂/nmc) phase's energy over that of the polar phase in the film's named orientation, in meV per formula unit", "methods_and_checks": ["DFT, from structures that the learned potential PET-MAD proposed. Each semilocal functional has its own relaxations, and any other method is a single point on those of r²SCAN+rVV10. A film is a bulk cell, strained from its own composition's stress-free polar phase. This phase takes its lowest orientation on that plane in r²SCAN+rVV10, while the polar one that it's set against isn't turned. The other methods mostly keep that orientation, which needn't be their lowest. The nearest checks against measurements follow, for r²SCAN+rVV10. The tetragonal phase's energy over the monoclinic's at 0 K, against the heats of that change in hot HfO2 and ZrO2: 28% too high on 2 values (mark 30%); the change is 98% off. This missed our marks. Whether the dopants with which one lab found a high remanent polarisation (Y, La, Sr, Ba, Nd, Sm and Er) favour polar over monoclinic HfO2, at 6.25%, more than those with a low one (Al, Ga, In, Mg, Co and Ni): 42 of 42 pairs go the right way. This met our marks. The order within either group wasn't tested. Which way HfO2's phases move with more Y, Sr, Ba, Mg or Ce, against experiment: 5 of 6 go the right way. This met our marks. The wrong one is Mg's."], "members": [{"member": "Hf0.5Zr0.5O2", "r²SCAN+rVV10": 50.2, "r²SCAN": 52.8, "PBEsol": 47.2, "LDA": 37.1, "HSE06": 49.1}, {"member": "HfO2", "note": "Its own record lists a doubt. The cell that is listed as tetragonal is so only on average. It has distorted with the cell's own period, and only 0% of the Hf and Zr that could have eight bonds keep them. An undistorted tetragonal phase would lie higher.", "r²SCAN+rVV10": 63.5, "r²SCAN": 61.7, "PBEsol": 57.2, "LDA": 57.6, "HSE06": 51.0}, {"member": "ZrO2", "r²SCAN+rVV10": 22.8, "r²SCAN": 26.2, "PBEsol": 22.5, "LDA": 8.3, "HSE06": 27.8}], "agreement": {"margin": 2.0, "all methods": {"on_each_member's_sign": {"agree": 3, "disagree": 0}, "on_each_pair's_order": {"agree": 2, "disagree": 0, "too_close_to_tell": 1}}, "r²SCAN against r²SCAN+rVV10": {"on_each_member's_sign": {"agree": 3, "disagree": 0}, "on_each_pair's_order": {"agree": 3, "disagree": 0}, "mean_difference": 1.4, "mean_absolute_difference_as_percent_of_the_mean_size": 5.7, "mean_absolute_difference_in_changes_between_members_as_percent_of_their_mean_size": 12.8}, "PBEsol against r²SCAN+rVV10": {"on_each_member's_sign": {"agree": 3, "disagree": 0}, "on_each_pair's_order": {"agree": 3, "disagree": 0}, "mean_difference": -3.2, "mean_absolute_difference_as_percent_of_the_mean_size": 7.0, "mean_absolute_difference_in_changes_between_members_as_percent_of_their_mean_size": 14.7}, "LDA against r²SCAN+rVV10": {"on_each_member's_sign": {"agree": 3, "disagree": 0}, "on_each_pair's_order": {"agree": 3, "disagree": 0}, "mean_difference": -11.2, "mean_absolute_difference_as_percent_of_the_mean_size": 24.5, "mean_absolute_difference_in_changes_between_members_as_percent_of_their_mean_size": 21.1}, "HSE06 against r²SCAN+rVV10": {"on_each_member's_sign": {"agree": 3, "disagree": 0}, "on_each_pair's_order": {"agree": 2, "disagree": 0, "too_close_to_tell": 1}, "mean_difference": -2.87, "mean_absolute_difference_as_percent_of_the_mean_size": 13.6, "mean_absolute_difference_in_changes_between_members_as_percent_of_their_mean_size": 43.0}}}, {"quantity": "the best-oriented polar phase's energy over that of the polar phase in the film's named orientation, in meV per formula unit", "methods_and_checks": ["DFT, from structures that the learned potential PET-MAD proposed. Each semilocal functional has its own relaxations, and any other method is a single point on those of r²SCAN+rVV10. A film is a bulk cell, strained from its own composition's stress-free polar phase. This phase takes its lowest orientation on that plane in r²SCAN+rVV10, while the polar one that it's set against isn't turned. The other methods mostly keep that orientation, which needn't be their lowest. The nearest checks against measurements follow, for r²SCAN+rVV10. The tetragonal phase's energy over the monoclinic's at 0 K, against the heats of that change in hot HfO2 and ZrO2: 28% too high on 2 values (mark 30%); the change is 98% off. This missed our marks. Whether the dopants with which one lab found a high remanent polarisation (Y, La, Sr, Ba, Nd, Sm and Er) favour polar over monoclinic HfO2, at 6.25%, more than those with a low one (Al, Ga, In, Mg, Co and Ni): 42 of 42 pairs go the right way. This met our marks. The order within either group wasn't tested. Which way HfO2's phases move with more Y, Sr, Ba, Mg or Ce, against experiment: 5 of 6 go the right way. This met our marks. The wrong one is Mg's."], "members": [{"member": "Hf0.5Zr0.5O2", "r²SCAN+rVV10": 0.0, "r²SCAN": 0.0, "PBEsol": 0.0, "LDA": 0.0, "HSE06": 0.0}, {"member": "HfO2", "r²SCAN+rVV10": 0.0, "r²SCAN": 0.0, "PBEsol": 0.0, "LDA": 0.0, "HSE06": 0.0}, {"member": "ZrO2", "r²SCAN+rVV10": 0.0, "r²SCAN": 0.0, "PBEsol": 0.0, "LDA": 0.0, "HSE06": 0.0}], "agreement": {"margin": 2.0, "all methods": {"on_each_member's_sign": {"agree": 0, "disagree": 0, "too_close_to_tell": 3}, "on_each_pair's_order": {"agree": 0, "disagree": 0, "too_close_to_tell": 3}}, "r²SCAN against r²SCAN+rVV10": {"on_each_member's_sign": {"agree": 0, "disagree": 0, "too_close_to_tell": 3}, "on_each_pair's_order": {"agree": 0, "disagree": 0, "too_close_to_tell": 3}, "mean_difference": 0.0, "mean_absolute_difference_as_percent_of_the_mean_size": null, "mean_absolute_difference_in_changes_between_members_as_percent_of_their_mean_size": null}, "PBEsol against r²SCAN+rVV10": {"on_each_member's_sign": {"agree": 0, "disagree": 0, "too_close_to_tell": 3}, "on_each_pair's_order": {"agree": 0, "disagree": 0, "too_close_to_tell": 3}, "mean_difference": 0.0, "mean_absolute_difference_as_percent_of_the_mean_size": null, "mean_absolute_difference_in_changes_between_members_as_percent_of_their_mean_size": null}, "LDA against r²SCAN+rVV10": {"on_each_member's_sign": {"agree": 0, "disagree": 0, "too_close_to_tell": 3}, "on_each_pair's_order": {"agree": 0, "disagree": 0, "too_close_to_tell": 3}, "mean_difference": 0.0, "mean_absolute_difference_as_percent_of_the_mean_size": null, "mean_absolute_difference_in_changes_between_members_as_percent_of_their_mean_size": null}, "HSE06 against r²SCAN+rVV10": {"on_each_member's_sign": {"agree": 0, "disagree": 0, "too_close_to_tell": 3}, "on_each_pair's_order": {"agree": 0, "disagree": 0, "too_close_to_tell": 3}, "mean_difference": 0.0, "mean_absolute_difference_as_percent_of_the_mean_size": null, "mean_absolute_difference_in_changes_between_members_as_percent_of_their_mean_size": null}}}, {"quantity": "the polar phase's gap, in eV", "methods_and_checks": ["DFT, from structures that the learned potential PET-MAD proposed. Each semilocal functional has its own relaxations, and any other method is a single point on those of r²SCAN+rVV10. A film is a bulk cell, strained from its own composition's stress-free polar phase. The gap counts a defect's level. The nearest checks against measurements follow. The HSE06 gap, against a film of Hf0.5Zr0.5O2: 6% too high on 1 value (mark 10%). This met our marks."], "members": [{"member": "Hf0.5Zr0.5O2", "r²SCAN+rVV10": 4.59, "r²SCAN": 4.58, "PBEsol": 4.03, "LDA": 4.06, "HSE06": 5.72}, {"member": "HfO2", "r²SCAN+rVV10": 4.99, "r²SCAN": 4.99, "PBEsol": 4.39, "LDA": 4.39, "HSE06": 6.16}, {"member": "ZrO2", "r²SCAN+rVV10": 4.43, "r²SCAN": 4.43, "PBEsol": 3.9, "LDA": 3.93, "HSE06": 5.55}], "agreement": {"margin": 0.03, "all methods": {"on_each_member's_sign": {"agree": 3, "disagree": 0}, "on_each_pair's_order": {"agree": 3, "disagree": 0}}, "r²SCAN against r²SCAN+rVV10": {"on_each_member's_sign": {"agree": 3, "disagree": 0}, "on_each_pair's_order": {"agree": 3, "disagree": 0}, "mean_difference": -0.00333, "mean_absolute_difference_as_percent_of_the_mean_size": 0.1, "mean_absolute_difference_in_changes_between_members_as_percent_of_their_mean_size": 1.8}, "PBEsol against r²SCAN+rVV10": {"on_each_member's_sign": {"agree": 3, "disagree": 0}, "on_each_pair's_order": {"agree": 3, "disagree": 0}, "mean_difference": -0.563, "mean_absolute_difference_as_percent_of_the_mean_size": 12.1, "mean_absolute_difference_in_changes_between_members_as_percent_of_their_mean_size": 12.5}, "LDA against r²SCAN+rVV10": {"on_each_member's_sign": {"agree": 3, "disagree": 0}, "on_each_pair's_order": {"agree": 3, "disagree": 0}, "mean_difference": -0.543, "mean_absolute_difference_as_percent_of_the_mean_size": 11.6, "mean_absolute_difference_in_changes_between_members_as_percent_of_their_mean_size": 17.9}, "HSE06 against r²SCAN+rVV10": {"on_each_member's_sign": {"agree": 3, "disagree": 0}, "on_each_pair's_order": {"agree": 3, "disagree": 0}, "mean_difference": 1.14, "mean_absolute_difference_as_percent_of_the_mean_size": 24.4, "mean_absolute_difference_in_changes_between_members_as_percent_of_their_mean_size": 8.9}}}, {"quantity": "the barrier to uniform reversal by the tetragonal structure, in meV per formula unit", "methods_and_checks": ["DFT, from structures that the learned potential PET-MAD proposed. Each semilocal functional has its own relaxations, and any other method is a single point on those of r²SCAN+rVV10. A film is a bulk cell, strained from its own composition's stress-free polar phase. A barrier is its top over the starting state, so it leaves out the larger climb from any lower structure on the way. Barriers have no measured values. The nearest checks against measurements follow, for r²SCAN+rVV10. The steepest slope of a uniform reversal's energy against its polarisation, on the route where it's least, against the coercive fields along c of (111) HfO2 films with Ce, Y or Zr: 7.7 times as large on 5 values (mark 50%). This missed our marks. Films switch by nuclei and moving walls."], "members": [{"member": "Hf0.5Zr0.5O2", "r²SCAN+rVV10": 61.1, "r²SCAN": 60.3, "PBEsol": 58.0, "LDA": 56.1, "HSE06": 57.0}, {"member": "HfO2", "r²SCAN+rVV10": 83.3, "r²SCAN": 84.3, "PBEsol": 77.4, "LDA": 76.6, "HSE06": 75.4}, {"member": "ZrO2", "r²SCAN+rVV10": 41.3, "r²SCAN": 39.3, "PBEsol": 40.0, "LDA": 37.1, "HSE06": 39.2}], "agreement": {"margin": 2.0, "all methods": {"on_each_member's_sign": {"agree": 3, "disagree": 0}, "on_each_pair's_order": {"agree": 3, "disagree": 0}}, "r²SCAN against r²SCAN+rVV10": {"on_each_member's_sign": {"agree": 3, "disagree": 0}, "on_each_pair's_order": {"agree": 3, "disagree": 0}, "mean_difference": -0.6, "mean_absolute_difference_as_percent_of_the_mean_size": 2.0, "mean_absolute_difference_in_changes_between_members_as_percent_of_their_mean_size": 7.1}, "PBEsol against r²SCAN+rVV10": {"on_each_member's_sign": {"agree": 3, "disagree": 0}, "on_each_pair's_order": {"agree": 3, "disagree": 0}, "mean_difference": -3.43, "mean_absolute_difference_as_percent_of_the_mean_size": 5.5, "mean_absolute_difference_in_changes_between_members_as_percent_of_their_mean_size": 11.0}, "LDA against r²SCAN+rVV10": {"on_each_member's_sign": {"agree": 3, "disagree": 0}, "on_each_pair's_order": {"agree": 3, "disagree": 0}, "mean_difference": -5.3, "mean_absolute_difference_as_percent_of_the_mean_size": 8.6, "mean_absolute_difference_in_changes_between_members_as_percent_of_their_mean_size": 6.0}, "HSE06 against r²SCAN+rVV10": {"on_each_member's_sign": {"agree": 3, "disagree": 0}, "on_each_pair's_order": {"agree": 3, "disagree": 0}, "mean_difference": -4.7, "mean_absolute_difference_as_percent_of_the_mean_size": 7.6, "mean_absolute_difference_in_changes_between_members_as_percent_of_their_mean_size": 13.8}}}, {"quantity": "the barrier to uniform reversal across the cation planes, in meV per formula unit", "methods_and_checks": ["DFT, from structures that the learned potential PET-MAD proposed. Each semilocal functional has its own relaxations, and any other method is a single point on those of r²SCAN+rVV10. A film is a bulk cell, strained from its own composition's stress-free polar phase. A barrier is its top over the starting state, so it leaves out the larger climb from any lower structure on the way. Barriers have no measured values. The nearest checks against measurements follow, for r²SCAN+rVV10. The steepest slope of a uniform reversal's energy against its polarisation, on the route where it's least, against the coercive fields along c of (111) HfO2 films with Ce, Y or Zr: 7.7 times as large on 5 values (mark 50%). This missed our marks. Films switch by nuclei and moving walls."], "members": [{"member": "Hf0.5Zr0.5O2", "r²SCAN+rVV10": 149.0, "r²SCAN": 161.6, "PBEsol": 153.6, "LDA": 151.0, "HSE06": 180.2}, {"member": "HfO2", "r²SCAN+rVV10": 168.5, "r²SCAN": 181.7, "PBEsol": 171.5, "LDA": 157.7, "HSE06": 197.8}, {"member": "ZrO2", "r²SCAN+rVV10": 129.2, "r²SCAN": 141.6, "PBEsol": 135.4, "LDA": 132.8, "HSE06": 162.4}], "agreement": {"margin": 2.0, "all methods": {"on_each_member's_sign": {"agree": 3, "disagree": 0}, "on_each_pair's_order": {"agree": 3, "disagree": 0}}, "r²SCAN against r²SCAN+rVV10": {"on_each_member's_sign": {"agree": 3, "disagree": 0}, "on_each_pair's_order": {"agree": 3, "disagree": 0}, "mean_difference": 12.7, "mean_absolute_difference_as_percent_of_the_mean_size": 8.6, "mean_absolute_difference_in_changes_between_members_as_percent_of_their_mean_size": 2.0}, "PBEsol against r²SCAN+rVV10": {"on_each_member's_sign": {"agree": 3, "disagree": 0}, "on_each_pair's_order": {"agree": 3, "disagree": 0}, "mean_difference": 4.6, "mean_absolute_difference_as_percent_of_the_mean_size": 3.1, "mean_absolute_difference_in_changes_between_members_as_percent_of_their_mean_size": 8.1}, "LDA against r²SCAN+rVV10": {"on_each_member's_sign": {"agree": 3, "disagree": 0}, "on_each_pair's_order": {"agree": 3, "disagree": 0}, "mean_difference": -1.73, "mean_absolute_difference_as_percent_of_the_mean_size": 3.7, "mean_absolute_difference_in_changes_between_members_as_percent_of_their_mean_size": 36.6}, "HSE06 against r²SCAN+rVV10": {"on_each_member's_sign": {"agree": 3, "disagree": 0}, "on_each_pair's_order": {"agree": 3, "disagree": 0}, "mean_difference": 31.2, "mean_absolute_difference_as_percent_of_the_mean_size": 21.0, "mean_absolute_difference_in_changes_between_members_as_percent_of_their_mean_size": 9.9}}}, {"quantity": "the barrier on the lowest free path found, in meV per formula unit", "methods_and_checks": ["DFT, from structures that the learned potential PET-MAD proposed. Each semilocal functional has its own relaxations, and any other method is a single point on those of r²SCAN+rVV10. A film is a bulk cell, strained from its own composition's stress-free polar phase. A barrier is its top over the starting state, so it leaves out the larger climb from any lower structure on the way. On a free path the rows of atoms needn't reverse in step, so its barrier depends on the cell's size. The main method is r²SCAN+rVV10. The other methods have only the saddle that is highest in the main one. Barriers have no measured values. The nearest checks against measurements follow, for r²SCAN+rVV10. The steepest slope of a uniform reversal's energy against its polarisation, on the route where it's least, against the coercive fields along c of (111) HfO2 films with Ce, Y or Zr: 7.7 times as large on 5 values (mark 50%). This missed our marks. Films switch by nuclei and moving walls."], "members": [{"member": "Hf0.5Zr0.5O2", "r²SCAN+rVV10": 34.6, "r²SCAN": 35.0, "PBEsol": 32.0, "LDA": 34.9, "HSE06": 35.5}, {"member": "HfO2", "r²SCAN+rVV10": 36.7, "r²SCAN": 36.5, "PBEsol": 33.6, "LDA": 36.5, "HSE06": 33.4}, {"member": "ZrO2", "r²SCAN+rVV10": 31.8, "r²SCAN": 32.5, "PBEsol": 29.6, "LDA": 32.6, "HSE06": 36.2}], "agreement": {"margin": 2.0, "all methods": {"on_each_member's_sign": {"agree": 3, "disagree": 0}, "on_each_pair's_order": {"agree": 0, "disagree": 2, "too_close_to_tell": 1}}, "r²SCAN against r²SCAN+rVV10": {"on_each_member's_sign": {"agree": 3, "disagree": 0}, "on_each_pair's_order": {"agree": 2, "disagree": 0, "too_close_to_tell": 1}, "mean_difference": 0.3, "mean_absolute_difference_as_percent_of_the_mean_size": 1.3, "mean_absolute_difference_in_changes_between_members_as_percent_of_their_mean_size": 18.4}, "PBEsol against r²SCAN+rVV10": {"on_each_member's_sign": {"agree": 3, "disagree": 0}, "on_each_pair's_order": {"agree": 2, "disagree": 0, "too_close_to_tell": 1}, "mean_difference": -2.63, "mean_absolute_difference_as_percent_of_the_mean_size": 7.7, "mean_absolute_difference_in_changes_between_members_as_percent_of_their_mean_size": 18.4}, "LDA against r²SCAN+rVV10": {"on_each_member's_sign": {"agree": 3, "disagree": 0}, "on_each_pair's_order": {"agree": 2, "disagree": 0, "too_close_to_tell": 1}, "mean_difference": 0.3, "mean_absolute_difference_as_percent_of_the_mean_size": 1.3, "mean_absolute_difference_in_changes_between_members_as_percent_of_their_mean_size": 20.4}, "HSE06 against r²SCAN+rVV10": {"on_each_member's_sign": {"agree": 3, "disagree": 0}, "on_each_pair's_order": {"agree": 0, "disagree": 2, "too_close_to_tell": 1}, "mean_difference": 0.667, "mean_absolute_difference_as_percent_of_the_mean_size": 8.3, "mean_absolute_difference_in_changes_between_members_as_percent_of_their_mean_size": 157.1}}}, {"quantity": "the polarisation that reverses by the tetragonal structure, in μC/cm²", "methods_and_checks": ["DFT, from structures that the learned potential PET-MAD proposed. Each semilocal functional has its own relaxations, and any other method is a single point on those of r²SCAN+rVV10. A film is a bulk cell, strained from its own composition's stress-free polar phase. The nearest checks against measurements follow, for r²SCAN+rVV10. The polarisation by the tetragonal route, against spontaneous ones inferred from Y-doped HfO2 films: 12% off on 3 values (mark 20%). This met our marks. That polarisation, against √3 times the remanent one of (111) HfO2 films with Ce, Y or Zr: 2.1 times as large on 5 values (mark 20%); the changes are 46% off; 2 of 2 go the right way. This missed our marks. A remanent value counts only the part of a film that is polar and switches."], "members": [{"member": "Hf0.5Zr0.5O2", "r²SCAN+rVV10": 56.0, "r²SCAN": 54.4, "PBEsol": 56.6, "LDA": 58.5}, {"member": "HfO2", "r²SCAN+rVV10": 56.1, "r²SCAN": 54.5, "PBEsol": 56.5, "LDA": 58.7}, {"member": "ZrO2", "r²SCAN+rVV10": 55.9, "r²SCAN": 54.2, "PBEsol": 56.6, "LDA": 58.2}], "agreement": {"margin": 0.3, "all methods": {"on_each_member's_sign": {"agree": 3, "disagree": 0}, "on_each_pair's_order": {"agree": 0, "disagree": 0, "too_close_to_tell": 3}}, "r²SCAN against r²SCAN+rVV10": {"on_each_member's_sign": {"agree": 3, "disagree": 0}, "on_each_pair's_order": {"agree": 0, "disagree": 0, "too_close_to_tell": 3}, "mean_difference": -1.63, "mean_absolute_difference_as_percent_of_the_mean_size": 2.9, "mean_absolute_difference_in_changes_between_members_as_percent_of_their_mean_size": null}, "PBEsol against r²SCAN+rVV10": {"on_each_member's_sign": {"agree": 3, "disagree": 0}, "on_each_pair's_order": {"agree": 0, "disagree": 0, "too_close_to_tell": 3}, "mean_difference": 0.567, "mean_absolute_difference_as_percent_of_the_mean_size": 1.0, "mean_absolute_difference_in_changes_between_members_as_percent_of_their_mean_size": null}, "LDA against r²SCAN+rVV10": {"on_each_member's_sign": {"agree": 3, "disagree": 0}, "on_each_pair's_order": {"agree": 0, "disagree": 0, "too_close_to_tell": 3}, "mean_difference": 2.47, "mean_absolute_difference_as_percent_of_the_mean_size": 4.4, "mean_absolute_difference_in_changes_between_members_as_percent_of_their_mean_size": null}}}, {"quantity": "the polarisation that reverses across the cation planes, in μC/cm²", "methods_and_checks": ["DFT, from structures that the learned potential PET-MAD proposed. Each semilocal functional has its own relaxations, and any other method is a single point on those of r²SCAN+rVV10. A film is a bulk cell, strained from its own composition's stress-free polar phase. The nearest checks against measurements follow, for r²SCAN+rVV10. The polarisation by the tetragonal route, against spontaneous ones inferred from Y-doped HfO2 films: 12% off on 3 values (mark 20%). This met our marks. That polarisation, against √3 times the remanent one of (111) HfO2 films with Ce, Y or Zr: 2.1 times as large on 5 values (mark 20%); the changes are 46% off; 2 of 2 go the right way. This missed our marks. A remanent value counts only the part of a film that is polar and switches."], "members": [{"member": "Hf0.5Zr0.5O2", "r²SCAN+rVV10": 66.3, "r²SCAN": 67.3, "PBEsol": 66.0, "LDA": 66.1}, {"member": "HfO2", "r²SCAN+rVV10": 67.2, "r²SCAN": 68.2, "PBEsol": 66.8, "LDA": 66.7}, {"member": "ZrO2", "r²SCAN+rVV10": 65.4, "r²SCAN": 66.5, "PBEsol": 65.3, "LDA": 65.5}], "agreement": {"margin": 0.3, "all methods": {"on_each_member's_sign": {"agree": 3, "disagree": 0}, "on_each_pair's_order": {"agree": 3, "disagree": 0}}, "r²SCAN against r²SCAN+rVV10": {"on_each_member's_sign": {"agree": 3, "disagree": 0}, "on_each_pair's_order": {"agree": 3, "disagree": 0}, "mean_difference": 1.03, "mean_absolute_difference_as_percent_of_the_mean_size": 1.6, "mean_absolute_difference_in_changes_between_members_as_percent_of_their_mean_size": 5.6}, "PBEsol against r²SCAN+rVV10": {"on_each_member's_sign": {"agree": 3, "disagree": 0}, "on_each_pair's_order": {"agree": 3, "disagree": 0}, "mean_difference": -0.267, "mean_absolute_difference_as_percent_of_the_mean_size": 0.4, "mean_absolute_difference_in_changes_between_members_as_percent_of_their_mean_size": 16.7}, "LDA against r²SCAN+rVV10": {"on_each_member's_sign": {"agree": 3, "disagree": 0}, "on_each_pair's_order": {"agree": 3, "disagree": 0}, "mean_difference": -0.2, "mean_absolute_difference_as_percent_of_the_mean_size": 0.4, "mean_absolute_difference_in_changes_between_members_as_percent_of_their_mean_size": 33.3}}}]}